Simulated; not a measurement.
{"formula": "NbP2O7", "space_group": "Pca2_1", "property": "band gap and magnetic moments under pressure", "method": {"name": "r²SCAN, from cells of slightly less and more volume with the shape and atoms relaxed, at 0 K", "program": "dft", "known_error": "In our tests of r²SCAN on nine mostly stiff crystals without moments, the gap's dE/d ln V was on average 1.0 eV from the measured one and its dE/dP 7 meV per GPa, though a soft crystal's error per GPa can be many times that, and those tests say nothing of a magnet's slopes."}, "notes": ["The remaining notes are on the crystal's structure and ground state.", "r²SCAN can choose the wrong magnetic order, or give one to a crystal that really has none."], "caution": "Some of these results are doubtful; see the notes after them.", "structure": {"cell": {"a": 8.377, "b": 8.246, "c": 8.412}, "sites": [["Nb", "4a", 0.0078, 0.2471, 0], ["P", "4a", 0.0993, 0.3609, 0.3898], ["P", "4a", 0.1147, 0.8531, 0.1071], ["O", "4a", 0.0344, 0.7386, 0.9792], ["O", "4a", 0.0419, 0.8242, 0.2675], ["O", "4a", 0.0656, 0.3428, 0.2155], ["O", "4a", 0.0753, 0.5368, 0.4411], ["O", "4a", 0.0801, 0.0265, 0.0518], ["O", "4a", 0.2102, 0.815, 0.5976], ["O", "4a", 0.2392, 0.2988, 0.9359]], "relaxed_in": "r²SCAN", "starting_structure": "a calculated one from the Materials Project"}, "values": {"gap_slope_with_pressure_meV_per_GPa": null, "gap_slope_with_log_volume_eV": null, "least_direct_gap_slope_with_log_volume_eV": null, "log_moment_slope_with_log_volume": null, "hydrostatic_bulk_modulus_GPa": null}, "ground_state": {"method": "r²SCAN", "program": "dft", "energy_above_hull_meV_per_atom": 31, "band_gap_eV": 0.41, "magnetic_order": "ferromagnetic", "kind_of_order_is_decided_in_this_method": false}, "notes_on_the_results": {"notes": ["Under pressure the structure rearranges, with atoms moving by up to 0.19 Å, so the numbers that follow may be far off, and don't count as results. With 2% less and more volume (steps of 0.02 in ln V), and the shape and atoms relaxed, in the same magnetic order, the pressure changes by +1.41 and −1.66 GPa, which is a bulk modulus of 76.7 GPa. Each 1% of volume changes a by 0.50%, b by 0.21% and c by 0.29%. The r²SCAN gap changes by +39 meV when squeezed and by −10 meV when stretched. Those make no single slope. The squeezed side alone gives a dE/d ln V of −1.93 eV and the stretched side −0.49, and neither counts as a result. The least direct gap changes by +31 meV when squeezed and by −23 meV when stretched. Those make no single slope. The squeezed side alone gives a dE/d ln V of −1.56 eV and the stretched side −1.14, and neither counts as a result. The integral of the spin density's size, which is 0.11 μB per atom, changes by −0.14% when squeezed and by +0.10% when stretched, so d ln m/d ln V is 0.06. The net moment doesn't change.", "Its elastic constants didn't settle whether the structure is mechanically stable, and these results are for it with its symmetry kept.", "The remaining notes are on the crystal's structure and ground state.", "The crystal's relaxation began in space group Pa-3 with 40 atoms in the primitive cell, and didn't keep that symmetry.", "Another structure of this formula, one built by analogy with a form of VP₂O₇, in space group P2_1, lies 15 meV per atom below the crystal.", "The magnetic order is undecided, since an order that lay near or below parallel spins in rougher runs has no final run on this structure.", "Without a U, the gap in r²SCAN of a compound with moments on an open d shell can be several times too narrow."]}, "run_times": {"this_property": ["r²SCAN relaxation in a fixed cell, 8 runs (80 atoms, 48 k-points, spin-polarised): from 5.1 min (5 steps) to 15 min (10 steps) on 16 vCPUs (Intel Xeon), summing to 85 min.", "r²SCAN single point, 3 runs (40 atoms, 96 k-points, spin-polarised): 50 to 62 s each on 16 vCPUs (Intel Xeon), summing to 2.7 min.", "r²SCAN single point with band energies, 3 runs (40 atoms, 96 k-points, bands at 39 k-points, spin-polarised): 94 s to 1.9 min each on 16 vCPUs (Intel Xeon), summing to 5.2 min.", "Together these used 25 vCPU-hours."]}}